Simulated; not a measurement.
{"formula": "Na3RuH7", "space_group": "P4_2/mnm", "property": "Seebeck coefficient against doping and temperature", "of": {"carriers": "holes"}, "method": {"name": "Boltzmann equation at a constant relaxation time, on r²SCAN's bands with spin–orbit coupling", "program": "The DFT code and BoltzTraP2 26.3.1", "known_error": "In our only tests with gaps over 1 eV in r²SCAN, on three oxides and TiCoSb, whose gaps reach 2.2 eV, it fell short of all 14 measured coefficients, typically by a third. Our checks add no k-points between the lines that a note describes, so a value can occasionally be off by several times what they show, above all where many bands cross near an edge, as in a supercell."}, "notes": ["Each mass is that of one parabolic band with as many holes and the same conductivity or Seebeck coefficient.", "The values without an axis are for grains of all orientations side by side.", "While one sign of carrier conducts, the coefficient depends on how the relaxation time changes with energy, and not on its length. The second set of values has scattering in proportion to the density of states, which in doped crystals missed measurements by more, nearly always falling short, and sometimes had the wrong sign.", "Doping only moves the Fermi level in the static crystal's bands, which is crude at 10²¹ per cm³. Phonon drag and polarons are left out, and whether the crystal can be so doped or so heated isn't calculated.", "The remaining notes are on the crystal's structure and ground state.", "The gap in r²SCAN is typically 20 to 30% too narrow, by our tests."], "caution": "Some of these results are doubtful; see the notes after them.", "structure": {"cell": {"a": 9.477, "c": 5.244}, "sites": [["Na", "4f", 0.1158, 0.1158, 0], ["Na", "8i", 0.2003, 0.4663, 0], ["Ru", "4g", 0.2018, 0.7982, 0], ["H", "4g", 0.3248, 0.6752, 0], ["H", "8i", 0.0688, 0.6747, 0], ["H", "8j", 0.2577, 0.2577, 0.207], ["H", "8j", 0.3955, 0.3955, 0.3027]], "relaxed_in": "r²SCAN", "starting_structure": "a measured one, of the deuterated compound, from the Crystallography Open Database"}, "values": {"net_doping_per_cm3": [1e+18, 1e+19, 1e+20, 1e+21], "seebeck_coefficient_microvolt_per_K": {"300 K": [838, 640, 441, 242], "600 K": [883, 685, 486, 287], "900 K": [902, 703, 505, 305]}, "seebeck_coefficient_with_scattering_by_density_of_states_microvolt_per_K": {"300 K": [853, 655, 456, 258], "600 K": [899, 701, 502, 303], "900 K": [921, 722, 524, 325]}, "seebeck_coefficient_by_axis_microvolt_per_K": {"a": {"300 K": [848, 650, 451, 252], "600 K": [881, 683, 484, 284], "900 K": [892, 694, 495, 295]}, "c": {"300 K": [822, 624, 425, 225], "600 K": [887, 688, 490, 293], "900 K": [918, 719, 521, 323]}}, "conductivity_over_relaxation_time_1e18_per_ohm_m_s": {"300 K": [0.0005, 0.005, 0.049, 0.47], "600 K": [0.00037, 0.0037, 0.037, 0.36], "900 K": [0.00031, 0.0031, 0.03, 0.3]}, "conductivity_over_relaxation_time_by_axis_1e18_per_ohm_m_s": {"a": {"300 K": [0.00046, 0.0046, 0.046, 0.45], "600 K": [0.00036, 0.0036, 0.036, 0.35], "900 K": [0.00029, 0.0029, 0.029, 0.28]}, "c": {"300 K": [0.00056, 0.0056, 0.056, 0.52], "600 K": [0.00039, 0.0039, 0.039, 0.38], "900 K": [0.00034, 0.0034, 0.034, 0.33]}}, "fermi_level_below_the_valence_band_top_eV": {"300 K": [-0.21, -0.15, -0.09, -0.03], "600 K": [-0.45, -0.34, -0.22, -0.09], "900 K": [-0.71, -0.53, -0.35, -0.17]}, "conductivity_mass_in_electron_masses": {"300 K": [57, 57, 57, 60], "600 K": [76, 76, 76, 78], "900 K": [92, 92, 92, 94]}, "seebeck_mass_in_electron_masses": {"300 K": [14, 14, 14, 14], "600 K": [10, 10, 10, 9.9], "900 K": [7.9, 7.9, 7.8, 7.6]}, "highest_power_factor_over_relaxation_time_1e10_W_per_m_K2_s": {"300 K": 2.8, "600 K": 3.0, "900 K": 2.8}, "doping_at_that_power_factor_per_cm3": {"300 K": 1e+21, "600 K": 1e+21, "900 K": 1e+21}, "seebeck_coefficient_at_that_power_factor_microvolt_per_K": {"300 K": 242, "600 K": 287, "900 K": 305}, "gap_of_these_bands_eV": 2.87}, "ground_state": {"method": "r²SCAN", "program": "dft", "energy_above_hull_meV_per_atom": 0, "magnetic_order": "none"}, "notes_on_the_results": {"notes": ["The holes are so heavy that they may hop rather than move in bands, which the calculation assumes.", "The bands have a gap of 2.87 eV, against a gap of 2.90 eV without spin–orbit coupling.", "Within 0.3 eV of their top, the valence bands have maxima at Γ (one valley, shared by 2 bands), at A (one valley, 0.01 eV lower), at Z (one valley, 0.04 eV lower), at M (one valley, shared by 2 bands, 0.07 eV lower) and further off at other points. Valleys with a barrier of under 15 meV between them count as one. Where two bands cross, the interpolation can make the crossing look like a valley.", "The sums count the calculated bands' states within 1.2 eV of the band edges, with BoltzTraP2's limit on the Fermi function's argument (fd._FD_XMAX) set to 60. For the second set, our script finds the mean squared velocity at each energy in bins of 0.005 meV, on up to eight randomly shifted k-meshes.", "BoltzTraP2 interpolated the bands from 559 k-points that symmetry leaves distinct, and misses further points near the edges by about 1 meV. The crystal's lattice planes lie up to 9.5 Å apart, so each k-point near a band edge was put on a line of 16 across the zone, at right angles to those planes. As a check, the sums were repeated with lines of half as many, with other random shifts. That changes the given tables of Seebeck coefficients and conductivities by 2% or less, with a coefficient's size taken as at least 86 μV/K and at most 500.", "The highest power factor is sought among the dopings of 10¹⁷ to 10²¹ per cm³ that give the coefficient the carriers' own sign, and leave the Fermi level within 0.5 eV of the gap. At 300, 600 and 900 K it is still rising at one of those limits."]}, "run_times": {"this_property": ["r²SCAN+SOC single point with band energies, 3 runs (44 atoms, 24 k-points): from 20 s (bands at 18 k-points) to 90 s (bands at 77 k-points) on 16 vCPUs (Intel Xeon), summing to 2.6 min.", "r²SCAN+SOC single point with band energies, 3 runs (44 atoms, 24 k-points): from 3.5 min to 4.0 min (both of those: bands at 153 k-points) on 16 vCPUs (Intel Xeon), summing to 11 min.", "BoltzTraP2, band interpolation and Boltzmann transport, 2 runs (44 atoms, 13 bands): 10 s (275 irreducible k-points) and 11 s (559 irreducible k-points) on 4 vCPUs (Intel Xeon).", "BoltzTraP2, band interpolation and search for valleys (44 atoms, 13 bands, 105 irreducible k-points): 2 s on 4 vCPUs (AMD EPYC).", "Together these used 3.8 vCPU-hours."]}}